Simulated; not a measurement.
{"formula": "K2PdPtO4", "space_group": "Amm2", "property": "relaxed structure and formation energy", "method": {"name": "r²SCAN", "program": "our DFT code", "known_error": "On oxides and halides in our tests, it missed measured formation enthalpies by 0.07 eV per atom and volumes by 1% on average. Its competing phases and elements may have used any of our builds. Put on one zero, their energies agreed within 0.13 meV per atom in nine of ten, but about one magnetic run in fifty ended in another state."}, "notes": ["A learned potential took the relaxation's first steps, and DFT finished it. No distortion of lower symmetry was looked for, except any that an order of spins or orbitals brings, so the crystal may be unstable against one.", "The values with spin–orbit coupling rest on a further run, with no atom moved and the spins started along c. All the others leave it out. In our tests on six compounds, our DFT code and VASP differed by 0.01 eV per atom on average in the coupling's effect on the formation energy.", "The hull is built from a list of measured and predicted phases of these elements, in the same method. Most of those were relaxed by a learned potential and then loosely by DFT, which in a few left the potential's cell as it was.", "In our tests the cohesive energies of 22 transition metals missed by 0.4 eV per atom on average, and a compound carries its elements' errors in proportion.", "A label such as K1 counts that element's sites, in the structure's order.", "The formation energy is relative to bcc K, fcc Pd (ferromagnetic in r²SCAN, unlike the real metal; the moments lower that metal by about 10 meV per Pd atom), fcc Pt and O₂ molecules.", "Our list of phases has no other structure of this formula, so none was compared.", "Its gap is called direct or indirect in the zone of the magnetic cell, which is twice as large as the crystal's primitive cell and folds its bands.", "The magnetic orders were compared without spin–orbit coupling, which is strong on Pt, and can change which is lowest.", "r²SCAN can choose the wrong magnetic order, or give one to a crystal that really has none."], "caution": "Some of these results are doubtful; see the notes after them.", "structure": {"cell": {"a": 5.959, "b": 4.318, "c": 11.785}, "sites": [["K", "2a", 0, 0, 0], ["K", "2b", 0.5, 0, 0.4069], ["Pd", "2a", 0, 0, 0.7052], ["Pt", "2b", 0.5, 0, 0.6999], ["O", "4c", 0.2484, 0, 0.5935], ["O", "4c", 0.259, 0, 0.8117]], "relaxed_in": "r²SCAN", "before_relaxation": {"source": "a calculated one from the Open Quantum Materials Database", "space_group": "Amm2", "cell": {"a": 5.998, "b": 4.294, "c": 11.776}, "sites": [["K", "2a", 0, 0, 0], ["K", "2b", 0.5, 0, 0.4059], ["Pd", "2a", 0, 0, 0.7054], ["Pt", "2b", 0.5, 0, 0.6991], ["O", "4c", 0.2471, 0, 0.5916], ["O", "4c", 0.2589, 0, 0.8133]]}}, "values": {"formation_energy_eV_per_atom": -1.029, "energy_above_hull_meV_per_atom": 54, "cohesive_energy_eV_per_atom": 3.88, "band_gap_eV": 0.59, "gap_is_direct": false, "least_direct_gap_eV": 0.61, "density_g_per_cm3": 4.86, "volume_Å3_per_atom": 18.95, "magnetic_order": "antiferromagnetic", "kind_of_order_is_decided_in_this_method": true, "net_moment_μB_per_formula_unit": 0.0, "formation_energy_with_spin_orbit_eV_per_atom": -1.04, "band_gap_with_spin_orbit_eV": 0.57, "dimensions_of_bonding": 3, "is_polar": true, "nearest_neighbours_Å": {"Pt–O": 1.95, "Pd–O": 1.98, "K–O": 2.66}, "neighbours": {"K1": "6 O (2 at 2.70 and 4 at 2.84 Å) [distorted KO₆ trigonal prism]", "K2": "6 O (2 at 2.66 and 4 at 2.83 Å) [distorted KO₆ trigonal prism]", "Pd": "4 O (2 at 1.98 and 2 at 1.99 Å) [PdO₄ square, angles 81 to 102°]", "Pt": "4 O at 1.95 Å [PtO₄ square, angles 82 to 100°]", "O1": "1 Pt at 1.95 Å, 1 Pd at 1.98 Å (Pt–O–Pd 98°) and 3 K (1 at 2.66 and 2 at 2.84 Å)", "O2": "1 Pt at 1.95 Å, 1 Pd at 1.99 Å (Pt–O–Pd 98°) and 3 K (1 at 2.70 and 2 at 2.83 Å)"}, "shortest_distances_of_other_pairs_Å": {"Pd–Pt": 2.98, "K–Pd": 3.24, "K–Pt": 3.26, "K–K": 3.84}, "lowest_mixture_of_other_formulas": [{"formula": "KPd2O3", "space_group": "R-3m", "share_of_atoms": 0.375, "formation_energy_eV_per_atom": -0.924, "structure_is_from": "the Materials Project"}, {"formula": "K2PtO3", "space_group": "P6_3/mcm", "share_of_atoms": 0.312, "formation_energy_eV_per_atom": -1.233, "structure_is_by_analogy": true}, {"formula": "K3Pt2O4", "space_group": "Cmcm", "share_of_atoms": 0.188, "formation_energy_eV_per_atom": -1.209, "structure_is_from": "the Materials Project"}, {"formula": "K2Pt3O7", "space_group": "Pnma", "share_of_atoms": 0.125, "formation_energy_eV_per_atom": -1.0, "structure_is_by_analogy": true}], "energy_above_that_mixture_meV_per_atom": 54}, "notes_on_the_results": {"notes": ["Through its 4 O, Pd shares edges with 2 Pt. Through its 4 O, Pt shares edges with 2 Pd. That count leaves out K.", "Without a U, the gap in r²SCAN of a compound with moments on an open d shell can be several times too narrow."]}, "run_times": {"relaxation_and_ground_state": ["The learned potential PET-MAD, first guess at the structure, which DFT may not use (8 atoms): 14 s on 4 vCPUs (AMD EPYC).", "Our DFT code, r²SCAN single point, 13 runs: from 9 s (8 atoms, 96 k-points, light settings) to 69 s (8 atoms, 384 k-points, spin-polarised) on 4 vCPUs (Intel Xeon), summing to 5.7 min.", "Our DFT code, r²SCAN single point, 5 runs (spin-polarised): from 7 s (16 atoms, 72 k-points, light settings) to 47 s (32 atoms, 48 k-points, light settings) on 16 vCPUs, summing to 2.1 min.", "Our DFT code, r²SCAN relaxation, 2 runs (spin-polarised): 16 s (8 atoms, 120 k-points, 7 steps) and 28 s (16 atoms, 60 k-points, 4 steps) on 16 vCPUs (Intel Xeon).", "Our DFT code, r²SCAN single point with band energies, 3 runs (16 atoms, spin-polarised): from 20 s (45 k-points, bands at 13 k-points) to 56 s (150 k-points, bands at 48 k-points) on 16 vCPUs, summing to 1.9 min.", "Our DFT code, r²SCAN+SOC single point with band energies (16 atoms, 45 k-points, bands at 13 k-points): 15 s on 16 vCPUs (AMD EPYC).", "Together these used 1.7 vCPU-hours."]}}